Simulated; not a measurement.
{"formula": "Lu3Ga5O12", "space_group": "Ia-3d", "property": "lattice thermal conductivity", "of": {"temperature_K": 300}, "method": {"name": "the phonons' Boltzmann equation with three-phonon, four-phonon and isotope scattering, and wave-like tunnelling between branches, on forces from r²SCAN", "program": "The DFT code, phono3py 4.13 and FourPhonon 1.3, with our own scripts for the force constants and the isotopes' scattering", "known_error": "In our test of r²SCAN near 300 K on 44 crystals that are bonded in three dimensions, it lay typically 13% above single crystals' measured values and 50% above polycrystals', and one in ten was off by a factor of 2. Our tests used an earlier version of our scripts."}, "notes": ["The crystal is taken as perfectly ordered, and any mixing of its elements on one kind of site, as in a solid solution, would usually lower the conductivity, and greatly if their masses differ widely.", "The conductivity is a mean over directions, for the perfect lattice as it is at 0 K, whether or not that survives to this temperature.", "The force constants were fitted to the forces in 18 randomly displaced supercells, with Born charges found by perturbation theory with r²SCAN.", "The strongest bonds set the cubic forces' share, which says little of a loosely held atom.", "The carriers' medians are weighted by the heat that each mode carries, and that of the free path needn't be the product of the other two. These medians follow whichever modes still carry the heat, so more scattering can raise them.", "Branches are counted from the lowest at each wavevector.", "The phonons' mesh has 125 wavevectors, and a listed mode's share of the heat is that of all its equivalent wavevectors together. The modes nearest Γ also stand for the longer waves that the mesh misses, so their shares, and those of the lowest frequencies, depend on the mesh.", "Tunnelling between branches is in the conductivity, and is left out of the shares of the heat and of the medians.", "The grains' walls are taken to scatter every phonon.", "An element's sites are numbered in the order in which the structure lists them.", "Wavevectors q are in the reciprocal axes of the conventional cell.", "The remaining notes are on the crystal's structure and ground state.", "The gap in r²SCAN is typically 20 to 30% too narrow, by our tests."], "values": {"conductivity_W_per_m_K": null, "isotopically_pure_conductivity_W_per_m_K": null, "conductivity_in_100_nm_grains_W_per_m_K": 2.9, "frequency_below_which_heat_is_carried_in_100_nm_grains_cm-1": {"50%": 53, "90%": 194}, "percent_of_heat_by_the_lowest_three_branches_in_100_nm_grains": 67, "lattice_thermal_diffusivity_mm2_per_s": null, "isochoric_heat_capacity_MJ_per_m3_K": 2.8, "heat_carriers": null, "frequency_below_which_heat_is_carried_cm-1": {"50%": 45, "90%": 102}, "percent_of_heat_by_frequency_cm-1": {"0 to 40": 36, "40 to 60": 43, "60 to 80": 9, "80 to 100": 2, "100 to 120": 1, "120 to 140": 2, "140 to 160": 1, "160 to 180": 1, "over 180": 5}, "percent_of_heat_by_branch": {"1": 22, "2": 37, "3": 25, "4": 1, "5": 1, "6": 1, "7 to 240": 12}, "modes_that_carry_the_most_heat": [{"branch": 3, "at": "q = (1/5, 1/5, 0)", "equivalent_wavevectors": 12, "frequency_cm-1": 48, "speed_km_per_s": 5.9, "lifetime_ps": 33, "percent_of_heat": 20.4}, {"branch": 2, "at": "q = (1/5, 1/5, 0)", "equivalent_wavevectors": 12, "frequency_cm-1": 27, "speed_km_per_s": 3.4, "lifetime_ps": 100, "percent_of_heat": 20.1}, {"branch": 1, "at": "q = (1/5, 1/5, 0)", "equivalent_wavevectors": 12, "frequency_cm-1": 25, "speed_km_per_s": 3.2, "lifetime_ps": 50, "percent_of_heat": 8.9}, {"branch": 2, "at": "q = (2/5, 1/5, 1/5)", "equivalent_wavevectors": 24, "frequency_cm-1": 45, "speed_km_per_s": 3.0, "lifetime_ps": 27, "percent_of_heat": 6.3}, {"branch": 1, "at": "q = (2/5, 1/5, 1/5)", "equivalent_wavevectors": 24, "frequency_cm-1": 44, "speed_km_per_s": 3.0, "lifetime_ps": 18, "percent_of_heat": 4.3}, {"branch": 1, "at": "q = (2/5, 0, 0)", "equivalent_wavevectors": 6, "frequency_cm-1": 37, "speed_km_per_s": 3.2, "lifetime_ps": 49, "percent_of_heat": 3.6}, {"branch": 2, "at": "q = (2/5, 0, 0)", "equivalent_wavevectors": 6, "frequency_cm-1": 37, "speed_km_per_s": 3.2, "lifetime_ps": 49, "percent_of_heat": 3.6}, {"branch": 2, "at": "q = (3/5, 1/5, 0)", "equivalent_wavevectors": 24, "frequency_cm-1": 56, "speed_km_per_s": 2.7, "lifetime_ps": 20, "percent_of_heat": 3.4}], "heat_capacity_weighted_anharmonic_linewidth_percent_of_frequency": 2.0, "cubic_forces_at_classical_thermal_displacements_percent_of_harmonic": 15, "four_phonon_percent_of_heat_carrying_phonons_scattering": null, "tunnelling_percent_of_conductivity": null}, "structure": {"cell": {"a": 12.172}, "sites": [["Lu", "24c", 0.125, 0, 0.25], ["Ga", "16a", 0, 0, 0], ["Ga", "24d", 0.375, 0, 0.25], ["O", "96h", 0.0266, 0.0569, 0.6505]], "relaxed_in": "r²SCAN", "starting_structure": "a calculated one from the Materials Project"}, "ground_state": {"method": "r²SCAN", "program": "dft", "energy_above_hull_meV_per_atom": 0, "magnetic_order": "none"}, "notes_on_the_results": {"notes": ["The isotopes' scattering is by Tamura's formula, with each atom's density of modes from our own sum over 4,166 wavevectors, in place of phono3py's widths.", "The bulk crystal's conductivity isn't settled, since in the relaxation-time approximation it changes by 26% between a coarser mesh of phonons and this one. That goes for the figures that rest on it too, and the value in grains and the shares of the heat are only rough.", "The conductivity would be 5% higher without four-phonon scattering, and unchanged in the relaxation-time approximation.", "Our own correction for the longest sound waves, which phono3py's mesh samples poorly, gives 21% of the conductivity.", "Tunnelling isn't calculated again for the mean values without four-phonon scattering, with one isotope of each element and in grains, but is held at 0.85 W/(m K).", "By the fitted force constants, the lowest optical mode at Γ is 81 cm⁻¹, with 84% of its kinetic energy on Lu; and the lowest mode of the waves that double the cell, at N, is 60 cm⁻¹, moving the atoms mostly across the wavevector, with 60% of its kinetic energy on Lu, 26% on Ga (15% on Ga2 and 11% on Ga1) and 14% on O.", "A separate calculation of its harmonic spectrum, by frozen waves, found no imaginary mode at its own wavevectors."]}, "run_times": {"this_property": ["Drawing of randomly displaced supercells: 5 s on 4 vCPUs (AMD EPYC).", "r²SCAN single point, 22 runs: from 44 s (320 atoms, 1 k-point) to 3.6 min (400 atoms, 2 k-points) on 16 vCPUs (AMD EPYC), summing to 34 min.", "r²SCAN DFPT permittivity and Born charges with their ground state (80 atoms, 3×3×3 k-mesh, further k-points of its own for the field's response): 3.5 min on 16 vCPUs (Intel Xeon).", "phono3py and FourPhonon, phonon Boltzmann transport with three-phonon scattering and randomly sampled four-phonon processes, after a fit of force constants to given forces (80 atoms, 125 three-phonon q-points): 9.4 min on 60 vCPUs (AMD EPYC).", "Together these used 20 vCPU-hours."]}}